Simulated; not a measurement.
{"formula": "LiTi2(PO4)3", "space_group": "R-3c", "property": "spin–orbit splittings at the band edges", "method": {"name": "r²SCAN with spin–orbit coupling", "program": "dft", "known_error": "In our tests on 11 semiconductors with no atom heavier than tellurium, r²SCAN's split-off energies were typically 5% under the measured ones (in Carrier and Wei, arXiv:cond-mat/0403409), while its gaps are usually too narrow, and its spin splittings have had only one test against measurement (Sakano et al., arXiv:1205.3005)."}, "notes": ["The bands, and so the gap, were made self-consistent with spin–orbit coupling, with no atom moved.", "The crystal has an inversion, which with time reversal keeps every level twofold, so no band's spins are split.", "Coordinates of k are in the reciprocal axes of the conventional cell.", "The remaining notes are on the crystal's structure and ground state.", "The gap in r²SCAN is typically 20 to 30% too narrow, by our tests."], "values": {"r²SCAN_gap_without_the_coupling_eV": 3.0, "r²SCAN_gap_with_the_coupling_eV": 2.99, "valence_top_at": "Γ", "conduction_bottom_at": "near k = (0, 0, 0.5)", "valence_spin_splitting_meV": 0, "valence_spin_splitting_coefficient_α_eV_Å": 0, "conduction_spin_splitting_meV": 0, "conduction_spin_splitting_coefficient_α_eV_Å": 0}, "structure": {"cell": {"a": 8.546, "c": 20.785}, "sites": [["Li", "6b", 0, 0, 0], ["Ti", "12c", 0, 0, 0.1409], ["P", "18e", 0.2909, 0, 0.25], ["O", "36f", 0.0009, 0.1878, 0.1899], ["O", "36f", 0.0233, 0.1879, 0.9203]], "relaxed_in": "r²SCAN", "starting_structure": "a measured one from the Crystallography Open Database"}, "ground_state": {"method": "r²SCAN", "program": "dft", "energy_above_hull_meV_per_atom": 0, "magnetic_order": "none"}, "notes_on_the_results": {"notes": ["Without the coupling, neither edge is a threefold level that lies clear of the other bands, so no split-off energy is given."]}, "run_times": {"this_property": ["r²SCAN+SOC single point with band energies (36 atoms, 3×3×3 k-mesh, with a search for the band edges over many further k-points): 21 s on 16 vCPUs (AMD EPYC)."]}}